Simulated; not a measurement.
{"formula": "NbZn4", "space_group": "Imma", "property": "relaxed structure and formation energy", "method": {"name": "r²SCAN", "program": "dft", "known_error": "On alloys and other crystals with few anions or none in our tests, it missed measured formation enthalpies by 0.05 eV per atom and volumes by 1.5% on average. Its competing phases and elements may have used any of our builds. Put on one zero, their energies agreed within 0.13 meV per atom in nine of ten, but about one magnetic run in fifty ended in another state."}, "notes": ["A learned potential took the relaxation's first steps, and DFT finished it. No distortion of lower symmetry was looked for, except any that an order of spins or orbitals brings, so the crystal may be unstable against one.", "The hull is built from a list of measured and predicted phases of these elements, in the same method. Most of those were relaxed by a learned potential and then loosely by DFT, which in a few left the potential's cell as it was.", "In our tests the cohesive energies of 22 transition metals missed by 0.4 eV per atom on average, and a compound carries its elements' errors in proportion.", "The states at the Fermi level are averaged over about 0.1 eV.", "A label such as Zn1 counts that element's sites, in the structure's order.", "The formation energy is relative to bcc Nb and hcp Zn.", "Our list of phases has no other structure of this formula, so none was compared."], "structure": {"cell": {"a": 4.103, "b": 5.582, "c": 12.924}, "sites": [["Nb", "4e", 0, 0.25, 0.3982], ["Zn", "4a", 0, 0, 0], ["Zn", "4e", 0, 0.25, 0.6125], ["Zn", "8h", 0, 0.008, 0.1992]], "relaxed_in": "r²SCAN", "before_relaxation": {"source": "a calculated one from the Alexandria database", "space_group": "Imma", "cell": {"a": 4.147, "b": 5.636, "c": 13.12}, "sites": [["Nb", "4e", 0, 0.25, 0.3981], ["Zn", "4a", 0, 0, 0], ["Zn", "4e", 0, 0.25, 0.6114], ["Zn", "8h", 0, 0.0082, 0.1991]]}}, "values": {"formation_energy_eV_per_atom": -0.095, "energy_above_hull_meV_per_atom": 69, "cohesive_energy_eV_per_atom": 2.56, "band_gap_eV": 0.0, "states_at_fermi_level_per_eV_per_atom": 0.4, "unenhanced_sommerfeld_coefficient_mJ_per_K2_per_mol_of_atoms": 0.94, "density_g_per_cm3": 7.95, "volume_Å3_per_atom": 14.8, "magnetic_order": "none", "dimensions_of_bonding": 3, "is_polar": false, "nearest_neighbours_Å": {"Zn–Zn": 2.44, "Nb–Zn": 2.76}, "neighbours": {"Nb": "13 Zn at 2.76 to 2.91 Å", "Zn1": "8 Zn (2 at 2.57, 2 at 2.79 and 4 at 2.88 Å) and 4 Nb at 2.81 Å [cuboctahedron]", "Zn2": "10 Zn (4 at 2.75, 2 at 2.83 and 4 at 2.88 Å) and 3 Nb (1 at 2.77 and 2 at 2.79 Å)", "Zn3": "8 Zn at 2.44 to 2.88 Å and 3 Nb (2 at 2.76 and 1 at 2.91 Å)"}, "shortest_distances_of_other_pairs_Å": {"Nb–Nb": 3.84}, "lowest_mixture_of_other_formulas": [{"formula": "NbZn3", "space_group": "Pm-3m", "share_of_atoms": 0.739, "formation_energy_eV_per_atom": -0.203, "structure_is_from": "the Materials Project"}, {"formula": "NbZn16", "space_group": "Cmcm", "share_of_atoms": 0.262, "formation_energy_eV_per_atom": -0.055, "structure_is_from": "the Materials Project"}], "energy_above_that_mixture_meV_per_atom": 69}, "notes_on_the_results": {"notes": ["No lower state came from starting with parallel or opposed spins."]}, "run_times": {"relaxation_and_ground_state": ["The learned potential PET-MAD, first guess at the structure, which DFT may not use (10 atoms): 11 s on 4 vCPUs (AMD EPYC).", "r²SCAN single point, 7 runs (10 atoms): from 9 s (240 k-points, light settings) to 23 s (240 k-points, spin-polarised, light settings) on 4 vCPUs, summing to 1.9 min.", "r²SCAN single point, 4 runs (20 atoms, 120 k-points, spin-polarised, light settings): 12 to 14 s each on 16 vCPUs (AMD EPYC), summing to 52 s.", "r²SCAN relaxation, 2 runs (10 atoms): 9 s (243 k-points, 6 steps) and 12 s (576 k-points, 5 steps) on 16 vCPUs (AMD EPYC).", "r²SCAN single point with band energies (10 atoms, 320 k-points, bands at 249 k-points): 13 s on 16 vCPUs (AMD EPYC).", "Together these used 31 vCPU-minutes."]}}